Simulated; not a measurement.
{"compound": "Cr(C7H8)(C7H5N)", "formula": "C14H13CrN", "g_per_mol": 247.3, "ligands_with_charges_guessed_from_their_bond_lengths": {"C7H8": "Cc1ccccc1, bound by 6 C", "C7H5N": "N#Cc1ccccc1, bound by 6 C"}, "crystal": "The start is a measured structure (at 120 K, Khrustalev et al., 2005, doi:10.1107/S0108768105008797; COD 2100012). As it's used here, it's in Pbca and is made of molecules, with 8 C14H13CrN in a primitive cell.", "method": "Plane-wave PAW DFT in VASP 6.6.1, at 520 eV, without spin–orbit coupling. rev-vdW-DF2 relaxed the crystal, with its cell and in its starting symmetry unless a mode at Γ proved clearly unstable, and the free molecule. r²SCAN-D4, r²SCAN+rVV10 and, in all but the dearest crystals, PBE0-D4 are single points on those structures. The compound is taken to stay this crystal and to evaporate whole: melting, other crystal forms, the loss of a ligand and decomposition weren't calculated, so a value doesn't show that it can be sublimed. Each molecule is in a cube that keeps it over 9 Å from its images, with a dipole correction. The crystal's k-mesh is 2×2×2 for its energies, in a primitive cell of 12.0×12.9×13.5 Å, and repeats over at least 10.5 Å for its relaxation. PBE0's exact exchange is cut off at 7 Å in both phases. No larger or smaller molecule was tried in the vapour. Every method shares rev-vdW-DF2's harmonic vibrations. The crystal has no thermal expansion or disorder, which overstates the entropy of sublimation and the pressure. The gas is ideal, with one conformer and any mirror image. Above its melting point the real pressure is the liquid's, which is lower. The vibrations come from finite differences, of 0.007 Å in the gas and 0.007 Å in the crystal, in a cell of 232 atoms at one k-point, with Phonopy and no dipole–dipole correction. Imaginary modes count as real, and none as under 8 cm⁻¹. By our own approximation, each group that can turn has a weak further spring, so that its entropy tends to a free rotor's and doesn't grow without limit.", "known_errors": ["In a check against measurements, rev-vdW-DF2 met our marks for enthalpies and temperatures, but missed our mark for changes between like compounds. They're mostly halides, carbonyls, cyclopentadienyls and β-diketonates, with no amide or alkoxide. Some vibrations, single points and gases' shapes were redone after its first scores.", "On 69 measured crystals the enthalpy's mean error was 13% in rev-vdW-DF2, 13% in r²SCAN-D4, 19% in r²SCAN+rVV10 and 11% in PBE0-D4, with biases of +8%, +3%, +17% and +3%. Part of that is the measurements', as two of one compound differ by 13% on average, in the 39 that have several. In rev-vdW-DF2 the change between 92 like pairs was off by 14 kJ/mol (81% of its mean size), with the right sign in 40 of the 53 changes of 10 kJ/mol or more.", "On 29, the kelvins at which a measured pressure is reached were off by 8%, 12%, 8% and 12%, in that order of methods, and the pressures by a mean 1.0, 1.6, 1.0 and 1.7 powers of ten. For the 16 metal-organics, hypothetical packings included, log10 of the calculated pressure over the measured one averaged +1.2, +1.9, +0.1 and +2.4, and 9 M(acac)3's entropies of sublimation were 12 to 20% too high, which r²SCAN+rVV10's high enthalpies offset.", "Hypothetical packings were off by 24% in 25 enthalpies and 15% in 6 temperatures, in rev-vdW-DF2. The worst temperature, ZrBr4's, was off by -44%.", "A second DFT program, our DFT code, repeated 44 early crystals' static energies on the same structures. It differed by a mean 1.5% in r²SCAN+rVV10, but was always lower in rev-vdW-DF2: by 4 to 7% for compounds with carbon, and by up to 18% for halides.", "In small crystals, 680 eV (six tested) or finer grids (five) moved the static energies by 0.6% at most. Another 3 Å on the least vacuum and the mesh's least repeat (eleven) moved them by up to 0.3%, or 2% in SbI3. A larger cell for the vibrations moved six crystals' entropies by up to 1.6%, and their lowest optical modes by up to 7%, but in 39 whose first cell had forces of over 0.04 eV/Å it moved the entropy by up to 6%, and in 17 of those a low mode by 10 to 58%. ", "For a random 30 early molecules of over 35 atoms, a longer search of the gas's shapes, from another seed, gained at most 0.6 kJ/mol (0.3% of the static energy). "], "spin": {"net_unpaired_electrons": "0", "about": "The lowest that was found in r²SCAN, for the molecule in its starting shape. It's held in both phases, with the crystal's molecules parallel.", "others_in_kJ_per_mol_above_it": {"2": 132, "4": 345}}, "sublimation": [{"change": "Cr(C7H8)(C7H5N), crystal → Cr(C7H8)(C7H5N), gas", "static_energy_kJ_per_mol": {"rev-vdW-DF2": 112.2, "r²SCAN-D4": 103.7, "r²SCAN+rVV10": 119.2, "PBE0-D4": 100.9, "range": "18.3 kJ/mol, 17% of their mean size"}, "enthalpy_at_298_K_kJ_per_mol": {"rev-vdW-DF2": 106.5, "r²SCAN-D4": 98.1, "r²SCAN+rVV10": 113.6, "PBE0-D4": 95.3, "range": "18.3 kJ/mol, 18% of their mean size"}, "entropy_at_298_K_and_1_bar_J_per_mol_K": 205, "zero_point_change_kJ_per_mol": -3.5}], "vapour_pressure_over_the_crystal": {"°C": [25, 75, 125, 175], "log10_Pa": {"r²SCAN-D4": [-1.5, 1.0, 2.8, 4.2], "r²SCAN+rVV10": [-4.2, -1.3, 0.8, 2.4], "PBE0-D4": [-1.0, 1.4, 4.6]}, "K_at_which_it_is_133_Pa_(1_Torr)": {"rev-vdW-DF2": 410, "r²SCAN-D4": 378, "r²SCAN+rVV10": 438, "PBE0-D4": 367, "range": "71 K, 18% of their mean size"}}, "parts_of_the_first_static_energy_kJ_per_mol": {"parting_the_rigid_molecules_in_rev-vdW-DF2": 114.2, "their_relaxing_in_the_gas_in_rev-vdW-DF2": -2.1, "the_D4_term_of_r²SCAN-D4": 61.3, "the_D4_term_of_PBE0-D4": 101.7}, "in_rev-vdW-DF2": {"mean_bonds_Å": {"measured": {"Cr–C": 2.144}, "relaxed_crystal": {"Cr–C": 2.148}, "gas": {"Cr–C": 2.139}}, "crystal": {"density_g_per_cm3": 1.56, "short_contacts_between_molecules_Å": {"N···H": 2.56, "C···H": 2.7, "H···H": 2.13}, "lowest_optical_modes_at_Γ_cm-1": "14 17 30 32 33 35 36 37 38 43 46 46", "space_group": "Pbca", "hall_symbol": "-P 2ac 2ab", "cell_Å_and_degrees": [12.049, 13.548, 12.9, 90.0, 90.0, 90.0], "fractional_sites": "Cr 0.2444 0.4378 0.4732; N 0.4841 0.5712 0.2730; C 0.4132 0.5671 0.3349; C 0.4156 0.3138 0.3071; C 0.1584 0.5456 0.5626; C 0.1565 0.3159 0.5434; C 0.1299 0.5587 0.4567; C 0.2716 0.5441 0.5932; C 0.1280 0.3227 0.4371; C 0.2697 0.3132 0.5727; C 0.2134 0.5659 0.3804; C 0.3565 0.5515 0.5183; C 0.2127 0.3234 0.3604; C 0.3541 0.3145 0.4958; C 0.3279 0.5626 0.4108; C 0.3266 0.3174 0.3887; H 0.4382 0.2364 0.2904; H 0.4916 0.3523 0.3320; H 0.3870 0.3474 0.2342; H 0.0936 0.5328 0.6204; H 0.0922 0.3191 0.6030; H 0.0433 0.5576 0.4320; H 0.2940 0.5308 0.6742; H 0.0410 0.3298 0.4139; H 0.2926 0.3133 0.6548; H 0.1905 0.5722 0.2988; H 0.4435 0.5462 0.5412; H 0.1901 0.3297 0.2784; H 0.4414 0.3143 0.5193"}, "gas": {"Cr(C7H8)(C7H5N)": {"search": "The learned potential OrbMol-v2 relaxed 24 shaken starts, with any groups turned, and no other isomer tried. DFT relaxed the shape that it has in the crystal's start, and the potential's lowest. The first ended lower, by 1.6 kJ/mol. One ring was then turned halfway to its next atom and it was relaxed again, which gained under 0.3 kJ/mol, if anything.", "ligand_atoms_at_bonding_distance": "Cr has 12 C", "dipole_D": 4.82, "symmetry_within_0.3_Å": {"symmetry_number": 1}, "lowest_modes_cm-1": "33 100 139 147 154 159 214 278 308 332 354 376", "structure_Å": "Cr 0.034 -0.393 0.326; N 0.905 2.755 -2.442; C 1.114 1.862 -1.719; C -2.145 1.735 -1.165; C 1.805 -1.405 0.934; C -1.284 -1.596 1.519; C 1.836 -0.074 1.428; C 1.579 -1.650 -0.446; C -1.276 -0.267 2.009; C -1.531 -1.835 0.145; C 1.611 1.016 0.556; C 1.351 -0.574 -1.334; C -1.543 0.816 1.129; C -1.798 -0.747 -0.729; C 1.374 0.772 -0.838; C -1.828 0.590 -0.246; H -3.233 1.920 -1.171; H -1.832 1.525 -2.198; H -1.647 2.662 -0.847; H 1.914 -2.244 1.625; H -1.031 -2.427 2.183; H 1.964 0.110 2.498; H 1.509 -2.677 -0.815; H -1.020 -0.070 3.054; H -1.474 -2.852 -0.253; H 1.578 2.040 0.935; H 1.122 -0.754 -2.387; H -1.497 1.843 1.504; H -1.950 -0.933 -1.796"}}}, "run_times": ["r²SCAN single point on a molecule, to choose its spin, in VASP, 3 runs (29 atoms): 63 to 177 s each on 16 vCPUs (AMD EPYC).", "rev-vdW-DF2 relaxation of a crystal and its cell in VASP (232 atoms): 3,966 s on 32 vCPUs (Intel Xeon).", "rev-vdW-DF2 force constants of a crystal by finite differences in VASP, 6 runs (232 atoms): 3,879 to 8,783 s each on 32 vCPUs (AMD EPYC, Intel Xeon).", "phonons and free energies from the force constants, in Phonopy (232 atoms): 11 s on 4 vCPUs (AMD EPYC).", "single points on a crystal, up to r²SCAN+rVV10, in VASP (232 atoms): 1,418 s on 32 vCPUs (AMD EPYC).", "single points on a crystal, up to PBE0, in VASP (232 atoms): 13,310 s on 32 vCPUs (AMD EPYC).", "rev-vdW-DF2 single point on a molecule in its crystal's shape, in VASP (29 atoms): 108 s on 16 vCPUs (Intel Xeon).", "a search of a molecule's shapes, with the learned potential OrbMol-v2 (29 atoms): 63 s on 8 vCPUs (Intel Xeon).", "rev-vdW-DF2 relaxation of a molecule in VASP, 3 runs (29 atoms): 693 to 950 s each on 16 vCPUs (AMD EPYC, Intel Xeon).", "rev-vdW-DF2 force constants of a molecule by finite differences in VASP, 3 runs (29 atoms): 1,504 to 2,522 s each on 16 vCPUs (AMD EPYC, Intel Xeon).", "single points on a molecule, up to r²SCAN+rVV10, in VASP (29 atoms): 425 s on 16 vCPUs (AMD EPYC).", "single points on a molecule, up to PBE0, in VASP (29 atoms): 255 s on 16 vCPUs (AMD EPYC)."]}